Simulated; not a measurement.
{"formula": "MgS2O7", "space_group": "P-1", "property": "Seebeck coefficient against doping and temperature", "of": {"carriers": "holes"}, "method": {"name": "Boltzmann equation at a constant relaxation time, on HSE06's bands with spin–orbit coupling, as our own script fitted them to its levels and r²SCAN's", "program": "The DFT code and BoltzTraP2 26.3.1", "known_error": "In our only tests with gaps over 1 eV in r²SCAN, on three oxides and TiCoSb, whose gaps reach 2.2 eV, it fell short of all 14 measured coefficients, typically by a third. Our checks add no k-points between the lines that a note describes, so a value can occasionally be off by several times what they show, above all where many bands cross near an edge, as in a supercell."}, "notes": ["Each mass is that of one parabolic band with as many holes and the same conductivity or Seebeck coefficient.", "The values without an axis are for grains of all orientations side by side. In so low a symmetry the axes are the conductivity's principal ones, which are found anew at each doping and temperature.", "While one sign of carrier conducts, the coefficient depends on how the relaxation time changes with energy, and not on its length. The second set of values has scattering in proportion to the density of states, which in doped crystals missed measurements by more, nearly always falling short, and sometimes had the wrong sign.", "Doping only moves the Fermi level in the static crystal's bands, which is crude at 10²¹ per cm³. Phonon drag and polarons are left out, and whether the crystal can be so doped or so heated isn't calculated.", "The remaining notes are on the crystal's structure and ground state.", "The gap in r²SCAN is typically 20 to 30% too narrow, by our tests."], "caution": "Some of these results are doubtful; see the notes after them.", "values": {"net_doping_per_cm3": [1e+18, 1e+19, 1e+20, 1e+21], "seebeck_coefficient_microvolt_per_K": {"300 K": [748, 550, 350, 146], "600 K": [779, 580, 381, 178], "900 K": [803, 604, 406, 205]}, "seebeck_coefficient_with_scattering_by_density_of_states_microvolt_per_K": {"300 K": [758, 560, 361, 156], "600 K": [779, 580, 381, 175], "900 K": [797, 598, 400, 197]}, "seebeck_coefficient_by_axis_microvolt_per_K": {"best conducting": {"300 K": [752, 554, 354, 148], "600 K": [774, 575, 376, 171], "900 K": [791, 593, 394, 191]}, "second": {"300 K": [702, 504, 305, 112], "600 K": [841, 643, 446, 256], "900 K": [890, 691, 493, 298]}, "third": {"300 K": [738, 539, 341, 140], "600 K": [784, 585, 387, 196], "900 K": [829, 631, 433, 237]}}, "conductivity_over_relaxation_time_1e18_per_ohm_m_s": {"300 K": [0.002, 0.02, 0.2, 1.8], "600 K": [0.0013, 0.013, 0.13, 1.2], "900 K": [0.00088, 0.0088, 0.087, 0.79]}, "conductivity_over_relaxation_time_by_axis_1e18_per_ohm_m_s": {"best conducting": {"300 K": [0.0052, 0.052, 0.52, 4.8], "600 K": [0.0034, 0.034, 0.34, 3.0], "900 K": [0.0022, 0.022, 0.22, 2.0]}, "second": {"300 K": [0.00039, 0.0039, 0.038, 0.28], "600 K": [0.00025, 0.0025, 0.025, 0.24], "900 K": [0.00025, 0.0025, 0.025, 0.25]}, "third": {"300 K": [0.00032, 0.0032, 0.031, 0.25], "600 K": [0.00021, 0.0021, 0.021, 0.18], "900 K": [0.00016, 0.0016, 0.016, 0.14]}}, "fermi_level_below_the_valence_band_top_eV": {"300 K": [-0.18, -0.12, -0.06, 0.01], "600 K": [-0.4, -0.28, -0.16, -0.03], "900 K": [-0.64, -0.46, -0.28, -0.09]}, "conductivity_mass_in_electron_masses": {"300 K": [14, 14, 14, 16], "600 K": [22, 22, 22, 24], "900 K": [32, 32, 32, 36]}, "seebeck_mass_in_electron_masses": {"300 K": [7.2, 7.2, 7.1, 5.8], "600 K": [4.6, 4.6, 4.5, 4.0], "900 K": [3.7, 3.7, 3.6, 3.3]}, "highest_power_factor_over_relaxation_time_1e10_W_per_m_K2_s": {"300 K": 4.2, "600 K": 3.7, "900 K": 3.3}, "doping_at_that_power_factor_per_cm3": {"300 K": 6e+20, "600 K": 8e+20, "900 K": 1e+21}, "seebeck_coefficient_at_that_power_factor_microvolt_per_K": {"300 K": 195, "600 K": 202, "900 K": 205}, "gap_of_these_bands_eV": 7.86}, "structure": {"cell": {"a": 4.912, "b": 6.978, "c": 8.241, "alpha": 92.39, "beta": 94.72, "gamma": 105.92}, "sites": [["Mg", "1a", 0, 0, 0], ["Mg", "1h", 0.5, 0.5, 0.5], ["S", "2i", 0.0032, 0.6427, 0.2661], ["S", "2i", 0.3689, 0.7506, 0.811], ["O", "2i", 0.0885, 0.8072, 0.1643], ["O", "2i", 0.1597, 0.3208, 0.6034], ["O", "2i", 0.159, 0.8596, 0.8199], ["O", "2i", 0.2175, 0.5245, 0.8624], ["O", "2i", 0.2308, 0.5571, 0.3155], ["O", "2i", 0.3969, 0.1894, 0.0633], ["O", "2i", 0.4464, 0.7294, 0.6469]], "relaxed_in": "r²SCAN", "starting_structure": "a calculated one from the Materials Project"}, "ground_state": {"method": "r²SCAN", "program": "dft", "energy_above_hull_meV_per_atom": 0, "magnetic_order": "none"}, "notes_on_the_results": {"notes": ["The holes are so heavy that they may hop rather than move in bands, which the calculation assumes.", "The bands are r²SCAN's, corrected by a fit to HSE06's own levels at 40 k-points. Near the edges the fit misses a point that is left out of it by about 1 meV, on average.", "The bands have a gap of 7.86 eV, against a gap of 6.62 eV in r²SCAN with spin–orbit coupling.", "Within 0.3 eV of their top, the valence bands have maxima at Γ (one valley), at the zone-boundary point k = (0, 0, 0.5) (one valley, 0.15 eV lower) and at the zone-boundary point k = (−0.5, 0.5, 0.5) (one valley, 0.29 eV lower). Here k is in the reciprocal axes of the conventional cell. Valleys with a barrier of under 15 meV between them count as one. Where two bands cross, the interpolation can make the crossing look like a valley.", "The sums count the calculated bands' states within 1.2 eV of the band edges, with BoltzTraP2's limit on the Fermi function's argument (fd._FD_XMAX) set to 60. For the second set, our script finds the mean squared velocity at each energy in bins of 0.005 meV, on up to eight randomly shifted k-meshes.", "BoltzTraP2 interpolated the bands from 754 k-points that symmetry leaves distinct, and misses further points near the edges by about 1 meV. The crystal's lattice planes lie up to 8.2 Å apart, so each k-point near a band edge was put on a line of 16 across the zone, at right angles to those planes. As a check, the sums were repeated with lines of half as many, and with a Fourier series that is smoother from one line to the next, each time with other random shifts. That changes the given tables of Seebeck coefficients and conductivities by 1% or less, with a coefficient's size taken as at least 86 μV/K and at most 500.", "The highest power factor is sought among the dopings of 10¹⁷ to 10²¹ per cm³ that give the coefficient the carriers' own sign, and leave the Fermi level within 0.5 eV of the gap. At 900 K it is still rising at one of those limits."]}, "run_times": {"this_property": ["r²SCAN+SOC single point with band energies, 10 runs (20 atoms, 40 k-points): from 15 s (bands at 10 k-points) to 3.5 min (bands at 111 k-points) on 16 vCPUs, summing to 13 min.", "Gaussian-process model of a hybrid's correction to the bands, 3 runs: 2 s each on 4 vCPUs (AMD EPYC), summing to 6 s.", "HSE06+SOC single point with band energies, 2 runs (20 atoms, 18 k-points, light settings): 2.4 min (bands at 12 k-points) and 3.1 min (bands at 18 k-points) on 16 vCPUs (AMD EPYC).", "BoltzTraP2, band interpolation and Boltzmann transport, 3 runs (20 atoms, 12 bands): from 25 s to 35 s (both of those: 754 irreducible k-points) on 4 vCPUs (AMD EPYC), summing to 91 s.", "BoltzTraP2, band interpolation and search for valleys (20 atoms, 12 bands, 206 irreducible k-points): 4 s on 4 vCPUs (AMD EPYC).", "Together these used 4.9 vCPU-hours."]}}